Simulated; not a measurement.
{"formula": "C9H20N2O4", "space_group": "Cmc2_1", "property": "relaxed structure and formation energy", "method": {"name": "r²SCAN+rVV10", "program": "dft", "known_error": "On molecular and organic crystals with hydrogen in our tests, none with a Hubbard U, it put 14 formation energies 0.1 eV per atom below their measured enthalpies, and made volumes 5% too small, on average. Its competing phases and elements may have used any of our builds. Put on one zero, their energies agreed within 0.13 meV per atom in nine of ten, but about one magnetic run in fifty ended in another state."}, "notes": ["A learned potential took the relaxation's first steps, and DFT finished it. No distortion of lower symmetry was looked for, except any that an order of spins or orbitals brings, so the crystal may be unstable against one.", "The hull is built from a list of measured and predicted phases of these elements, in the same method. Most of those were relaxed by a learned potential and then loosely by DFT, which in a few left the potential's cell as it was.", "The formation energy leaves out zero-point energy, which matters with so much hydrogen, and in our tests those of compounds rich in N–H bonds lay 0.06 to 0.19 eV per atom below their measured enthalpies.", "The cohesive energy is relative to free atoms, and not to free molecules.", "An organic compound can lie far above the hull and still keep, since its bonds change only over high barriers.", "The groups are judged by their atoms' distances, and leave out bonds to metals.", "A label such as C1 counts that element's sites, in the structure's order.", "The formation energy is relative to graphite, H₂ molecules, O₂ molecules and N₂ molecules.", "Our list of phases has no other structure of this formula, so none was compared.", "In a crystal of molecules, the gap in r²SCAN+rVV10 was typically 35 to 45% narrower than by G₀W₀ in our tests."], "structure": {"cell": {"a": 11.276, "b": 10.3, "c": 9.467}, "sites": [["C", "4a", 0, 0.1532, 0], ["C", "8b", 0.11, 0.124, 0.0879], ["C", "8b", 0.1171, 0.2066, 0.2217], ["C", "8b", 0.1439, 0.3491, 0.1914], ["C", "8b", 0.2094, 0.1535, 0.3243], ["H", "4a", 0, 0.1004, 0.3436], ["H", "4a", 0, 0.129, 0.7911], ["H", "4a", 0, 0.2546, 0.966], ["H", "4a", 0, 0.2582, 0.3836], ["H", "8b", 0.0917, 0.3907, 0.1058], ["H", "8b", 0.1085, 0.0208, 0.1161], ["H", "8b", 0.1291, 0.4084, 0.2852], ["H", "8b", 0.1902, 0.1406, 0.0255], ["H", "8b", 0.1917, 0.0521, 0.3499], ["H", "8b", 0.208, 0.2095, 0.4223], ["H", "8b", 0.2021, 0.3393, 0.7788], ["H", "8b", 0.2374, 0.3567, 0.1626], ["O", "4a", 0, 0.0739, 0.8762], ["O", "4a", 0, 0.1944, 0.6224], ["O", "4a", 0, 0.3728, 0.7455], ["O", "4a", 0, 0.3815, 0.5161], ["N", "4a", 0, 0.1927, 0.2997], ["N", "4a", 0, 0.3177, 0.6295]], "relaxed_in": "r²SCAN+rVV10", "before_relaxation": {"source": "a measured one from the Crystallography Open Database", "space_group": "Cmc2_1", "cell": {"a": 11.672, "b": 10.516, "c": 9.656}, "sites": [["C", "4a", 0, 0.1555, 0], ["C", "8b", 0.1069, 0.1267, 0.0855], ["C", "8b", 0.1143, 0.2061, 0.2204], ["C", "8b", 0.1395, 0.3482, 0.1928], ["C", "8b", 0.205, 0.152, 0.319], ["H", "4a", 0, 0.109, 0.3324], ["H", "4a", 0, 0.119, 0.7934], ["H", "4a", 0, 0.2471, 0.9723], ["H", "4a", 0, 0.248, 0.3754], ["H", "8b", 0.0881, 0.3796, 0.1201], ["H", "8b", 0.1073, 0.0352, 0.1097], ["H", "8b", 0.127, 0.397, 0.2779], ["H", "8b", 0.1756, 0.1438, 0.0285], ["H", "8b", 0.1875, 0.0627, 0.339], ["H", "8b", 0.2048, 0.2008, 0.4055], ["H", "8b", 0.2193, 0.3421, 0.7756], ["H", "8b", 0.2192, 0.358, 0.1628], ["O", "4a", 0, 0.0759, 0.8767], ["O", "4a", 0, 0.1916, 0.6202], ["O", "4a", 0, 0.3632, 0.7449], ["O", "4a", 0, 0.3743, 0.5191], ["N", "4a", 0, 0.191, 0.2973], ["N", "4a", 0, 0.3109, 0.6292]]}}, "values": {"formation_energy_eV_per_atom": -0.298, "energy_above_hull_meV_per_atom": 210, "cohesive_energy_eV_per_atom": 4.21, "band_gap_eV": 4.14, "gap_is_direct": true, "least_direct_gap_eV": 4.14, "density_g_per_cm3": 1.33, "volume_Å3_per_atom": 7.85, "magnetic_order": "none", "covalent_groups_of_non_metals_per_formula_unit": {"C9H20NO": 1, "NO3": 1}, "dimensions_of_bonding": 0, "is_polar": true, "nearest_neighbours_Å": {"H–O": 0.98, "H–N": 1.04, "C–H": 1.09, "O–N": 1.24, "C–N": 1.52}, "neighbours": {"C1": "1 H at 1.09 Å, 1 O at 1.43 Å and 2 C at 1.52 Å", "C2": "2 H at 1.09 and 1.10 Å (107° apart) and 2 C at 1.52 and 1.53 Å (C–C–C 113°)", "C3": "1 N at 1.52 Å and 3 C (1 at 1.52 and 2 at 1.53 Å)", "C4 and C5": "3 H at 1.09 Å and 1 C at 1.52 to 1.53 Å", "H1 and H4": "1 N at 1.04 Å, facing 1 O at 1.79 to 1.82 Å (N–H···O 166 to 175°)", "H2": "1 O at 0.98 Å, facing 1 O at 1.73 Å (O–H···O 168°)", "H3, H5, H6, H7, H8, H9, H10, H11 and H12": "1 C at 1.09 to 1.10 Å", "O1": "1 H at 0.98 Å and 1 C at 1.43 Å", "O2, O3 and O4": "1 N at 1.24 to 1.27 Å", "N1": "2 H at 1.04 Å (107° apart) and 2 C at 1.52 Å (C–N–C 121°)", "N2": "3 O (1 at 1.24, 1 at 1.26 and 1 at 1.27 Å)"}, "lowest_mixture_of_other_formulas": [{"formula": "NH3·H2O", "space_group": "Pbca", "share_of_atoms": 0.4, "formation_energy_eV_per_atom": -0.675}, {"formula": "CH4", "space_group": "I-43m", "share_of_atoms": 0.214, "formation_energy_eV_per_atom": -0.258, "structure_is_from": "the Materials Project"}, {"formula": "C", "share_of_atoms": 0.214}, {"formula": "H2O", "space_group": "R-3", "share_of_atoms": 0.171, "formation_energy_eV_per_atom": -1.067, "structure_is_from": "the Materials Project"}], "energy_above_that_mixture_meV_per_atom": 210}, "measured": ["Measured at 113 K: a = 11.672 Å, b = 10.516 Å and c = 9.656 Å (Acta Crystallographica E, 2007; COD 2216331). The relaxed volume is 7.2% smaller. In the measured cell, the relaxed fractional coordinates put every atom but H within 0.11 Å of its measured place, and every H within 0.22 Å. A measured place of H is often rough, above all where it was found with X-rays, which hardly see H and put it too near the atom that it is bonded to."], "notes_on_the_results": {"notes": ["Its volume ends 7% smaller than in the measured structure from which it began. The calculation leaves out thermal and zero-point expansion.", "The strongest bonds, judged by their lengths, form separate C₉H₂₀ON and NO₃ groups, and the shortest contact between those is H–O at 1.73 Å. Between atoms other than H it is O–O at 2.70 Å.", "No moments survive from a start with parallel spins.", "The band gap is direct, at a point near k = (0.67, 0, 0). The valence bands are as high at a point near k = (0.33, 0, 0.33), to within 0.01 eV. Here k is in the reciprocal axes of the conventional cell."]}, "run_times": {"relaxation_and_ground_state": ["The learned potential PET-MAD, first guess at the structure, which DFT may not use (70 atoms): 63 s on 4 vCPUs (AMD EPYC).", "r²SCAN+rVV10 single point (70 atoms, 16 k-points, spin-polarised): 11 s on 16 vCPUs (AMD EPYC).", "r²SCAN+rVV10 relaxation, 2 runs (70 atoms): 16 s (72 k-points, 2 steps) and 25 s (16 k-points, 11 steps) on 16 vCPUs (AMD EPYC).", "r²SCAN+rVV10 single point with band energies, 2 runs (70 atoms, 16 k-points): 14 s (bands at 18 k-points) and 18 s (bands at 44 k-points) on 16 vCPUs (AMD EPYC).", "Together these used 27 vCPU-minutes."]}}